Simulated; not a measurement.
{"formula": "Cd4BeS5", "space_group": "I-4", "property": "doping limits", "method": {"name": "r²SCAN supercells of the charged native defects, at one k-point, corrected for their size, and set against HSE06's band edges", "program": "VASP 6.6.1, with our DFT code for the band edges and the permittivity, and pydefect 0.10.1 for the correction", "known_error": "Where two crystals' limits differed by 0.75 eV or more, the one with the lower value had reached the higher measured carrier density in 26 of 26 p-type pairs, mostly against three oxides, and 36 of 47 n-type ones, and in wide gaps the limits can be too hopeful by 0.7 eV or more."}, "notes": ["The limits are from vacancies of Cd, Be and S; interstitial Cd, Be and S; the antisites S on Cd, S on Be, Cd on S and Be on S. Net charges are in brackets, with any spin. With its electrons paired, each is taken at its usual charges, or, if it has none, at growing charges of both signs, up to one that is too great for it, and beyond 4 only as far as its ions' full charges lead. Unpaired electrons are tried where one of those states has a level for them. A listed state needn't be the defect's stable one anywhere in the gap, and at a high charge may include carriers that the host traps beside it. The supercell has 50 atoms, and its images lie 10.6 Å apart. There, at one mean-value k-point, away from Γ, VASP relaxed 73 defect structures with PBEsol, and then, with r²SCAN, each defect's best at each charge that it held. A relaxation stops, often at its first step in the second functional, once it is predicted to gain under 4 meV more in the first or 8 meV in the second, and that gain is counted. One that runs out of steps may have up to 50 meV left. The size correction (after Kumagai and Oba) uses a static permittivity of 9.1.", "A limit is the Fermi level at which the first of these native defects costs nothing, and says nothing of whether a dopant dissolves or is shallow.", "The remaining notes are on the crystal's structure and ground state.", "The gap in r²SCAN is typically 20 to 30% too narrow, by our tests."], "values": {"host_band_gap_eV": 2.6, "p_type_limit_above_valence_band_eV": 0.02, "n_type_limit_below_conduction_band_eV": -0.49, "growth_for_these_limits": "the best for each doping"}, "structure": {"cell": {"a": 8.922, "c": 5.691}, "sites": [["Cd", "8g", 0.1045, 0.2902, 0.4999], ["Be", "2a", 0, 0, 0], ["S", "2c", 0, 0.5, 0.25], ["S", "8g", 0.0837, 0.8217, 0.786]], "relaxed_in": "r²SCAN", "starting_structure": "a calculated one, made by putting other elements into a structure from the Materials Project or the Crystallography Open Database and relaxing it with the learned potential PET-OMat"}, "ground_state": {"method": "r²SCAN", "program": "our DFT code", "energy_above_hull_meV_per_atom": 25, "magnetic_order": "none"}, "notes_on_the_results": {"notes": ["Aligned by the mean electrostatic potential, HSE06's valence-band top lies 0.39 eV below r²SCAN's, and its conduction-band bottom 0.17 eV above r²SCAN's, whose gap is 2.04 eV with the supercell's settings. The chemical potentials are bounded by the crystal's competing phases, calculated in our DFT code with r²SCAN at 0 K. Any lower form of its own formula is ignored. These energies put the crystal 25 meV per atom above its competing phases of other formulas, which is within the functional's error, so it is taken as level with them, which narrows the chemical potentials' range or fixes them.", "p-type limit: 0.02 eV, counted from the valence-band top into the gap. With the Fermi level there, interstitial Be (2+) costs nothing. The mean of this limit and that from DD-RSH-CAM's edge is too near zero to tell whether p-type doping is hindered. This is with chemical potentials, counted from the elements at 0 K, of −1.62 eV for Cd, −2.44 eV for Be and 0.00 eV for S, in equilibrium with elemental S, solid BeS from the Materials Project and solid CdS from the Materials Project.", "In that growth, with the Fermi level at the valence-band top, the formation energies, in the order in which the donors would pin it, are −0.04 eV for interstitial Be (2+), 0.32 eV for the S vacancy (2+), 0.41 eV for interstitial Cd (2+), 1.33 eV for Be on S (4+), 1.06 eV for S on Cd (3+, spin 1/2), 1.31 eV for S on Be (3+, spin 1/2), 0.88 eV for S on Cd (2+), 1.78 eV for S on Be (4+), 1.06 eV for S on Be (2+), 2.37 eV for Cd on S (4+), 2.29 eV for Cd on S (3+, spin 1/2), 2.33 eV for Be on S (3+, spin 1/2), 2.03 eV for Cd on S (2+), 1.10 eV for S on Cd (+, spin 1/2), 1.48 eV for S on Be (+, spin 1/2), 3.10 eV for Be on S (2+), 2.54 eV for interstitial Cd (+, spin 1/2) and 3.88 eV for Cd on S (+, spin 1/2). Where a defect costs more at a greater charge, by these energies it never takes that charge with the Fermi level in the gap. Interstitial Be (2+) has 4 S at 2.18 Å.", "n-type limit: −0.49 eV, counted from the conduction-band bottom into the gap, and so inside the band. Only with the Fermi level there would the Cd vacancy (2−) cost nothing. This is with chemical potentials, counted from the elements at 0 K, of 0.00 eV for Cd, −0.82 eV for Be and −1.62 eV for S, in equilibrium with elemental Cd, solid BeS from the Materials Project and solid CdS from the Materials Project.", "In that growth, with the Fermi level at the conduction-band bottom, the formation energies, in the order in which the acceptors would pin it, are 0.98 eV for the Cd vacancy (2−), 1.12 eV for the Be vacancy (2−), 1.63 eV for the S vacancy (2−), 1.31 eV for the S vacancy (−, spin 1/2), 6.20 eV for Cd on S (4−), 4.78 eV for Cd on S (3−, spin 1/2), 3.31 eV for Cd on S (2−), 6.92 eV for Be on S (4−), 3.59 eV for interstitial S (2−), 5.40 eV for Be on S (3−, spin 1/2), 4.24 eV for Be on S (2−), 4.38 eV for S on Be (2−), 2.87 eV for the Cd vacancy (−, spin 1/2), 2.93 eV for the Be vacancy (−, spin 1/2), 3.06 eV for Cd on S (−, spin 1/2), 4.05 eV for interstitial S (−, spin 1/2), 4.12 eV for Be on S (−, spin 1/2) and 4.93 eV for S on Be (−, spin 1/2). Where a defect costs more at a greater charge, by these energies it never takes that charge with the Fermi level in the gap. Around the Cd vacancy (2−), its 4 nearest S (at first 2.54 Å away) move about 0.15 Å inwards.", "HSE06 often falls short in a gap this wide. DD-RSH-CAM, a hybrid whose exact exchange follows the crystal's screening in r²SCAN, puts the band edges 3.1 eV apart, by our DFT code and without spin–orbit coupling. With its edges in place of HSE06's, the same defects would give a p-type limit of 0.36 eV and an n-type limit of −0.29 eV. In our tests on four oxides and nitrides, published n-type limits lay within about 0.2 eV of DD-RSH-CAM's, and three p-type ones between the two hybrids'.", "S on Cd (4+) is left out, since it doesn't hold that charge here, and takes electrons from the valence band or from distant atoms. S on Be (4−) and S on Be (3−) are left out, since each doesn't hold that charge here, and gives electrons to the conduction band or to distant atoms. Whether a defect holds a charge was tested only in PBEsol or r²SCAN, so a state that is left out might be held with the Fermi level between r²SCAN's band edge and HSE06's. Both limits lie beyond r²SCAN's own band edges, so such a state could pin the Fermi level sooner. A hole or an electron in a wide orbital that is made of a band's own states is taken to move with that band's edge from r²SCAN to HSE06. The formation energies above include that change, which is 0.39 eV for the Cd vacancy (−, spin 1/2) and 0.39 eV for the Be vacancy (−, spin 1/2)."]}, "run_times": {"this_property": ["Our DFT code, r²SCAN single point (10 atoms, 45 k-points): 7 s on 4 vCPUs (Intel Xeon 6975P-C).", "Our DFT code, HSE06 single point (10 atoms, 45 k-points): 35 s on 16 vCPUs (AMD EPYC).", "Our DFT code, r²SCAN single point with band energies (10 atoms, 5×5×5 k-mesh, bands at 4 k-points): 13 s on 4 vCPUs (AMD EPYC).", "Our DFT code, r²SCAN DFPT Γ-point phonons, permittivity and Born charges with their ground state (10 atoms, 81 k-points, further k-points of its own for the field's response): 49 s on 16 vCPUs (AMD EPYC).", "pydefect, finite-size charge corrections, 109 runs: 2 to 4 s each on 4 vCPUs, summing to 4.8 min.", "Our DFT code, r²SCAN DFPT permittivity and Born charges with their ground state (10 atoms, 81 k-points, further k-points of its own for the field's response): 29 s on 16 vCPUs (AMD EPYC).", "Our DFT code, RPA@r²SCAN dielectric matrix at one q-point with its ground state (10 atoms, 3 k-points, 945 empty bands, 150 eV screening cutoff): 23 s on 16 vCPUs (AMD EPYC).", "Our DFT code, DD-RSH-CAM single point (10 atoms, 45 k-points): 37 s on 16 vCPUs (AMD EPYC).", "Its runs, timed or not, include those on the perfect crystal, and any on an element, but not those behind its hull of competing phases."]}}